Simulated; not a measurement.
{"formula": "Ca4AsNSe", "space_group": "I4mm", "property": "band gap under pressure", "method": {"name": "r²SCAN, from cells of slightly less and more volume with the shape and atoms relaxed, at 0 K", "program": "dft", "known_error": "In our tests of r²SCAN on nine mostly stiff crystals without moments, the gap's dE/d ln V was on average 1.0 eV from the measured one and its dE/dP 7 meV per GPa, though a soft crystal's error per GPa can be many times that."}, "notes": ["The remaining notes are on the crystal's structure and ground state.", "The gap in r²SCAN is typically 20 to 30% too narrow, by our tests."], "values": {"gap_slope_with_pressure_meV_per_GPa": -36.2, "gap_slope_with_log_volume_eV": 2.11, "least_direct_gap_slope_with_log_volume_eV": 1.94, "hydrostatic_bulk_modulus_GPa": 58.2}, "structure": {"cell": {"a": 4.637, "c": 15.121}, "sites": [["Ca", "2a", 0, 0, 0], ["Ca", "2a", 0, 0, 0.3279], ["Ca", "4b", 0, 0.5, 0.1597], ["As", "2a", 0, 0, 0.5237], ["N", "2a", 0, 0, 0.1725], ["Se", "2a", 0, 0, 0.8047]], "relaxed_in": "r²SCAN", "starting_structure": "a calculated one from the Alexandria database"}, "ground_state": {"method": "r²SCAN", "program": "dft", "energy_above_hull_meV_per_atom": 34, "band_gap_eV": 1.31, "magnetic_order": "none"}, "notes_on_the_results": {"notes": ["With 2% less and more volume (steps of 0.02 in ln V), and the shape and atoms relaxed, the pressure changes by +1.21 and −1.11 GPa, which is a bulk modulus of 58.2 GPa. Each 1% of volume changes a by 0.34% and c by 0.31%.", "The r²SCAN gap changes by −43 meV when squeezed and by +41 meV when stretched, so dE/d ln V is 2.11 eV and dE/dP is −36.2 meV per GPa.", "The least direct gap changes by −40 meV when squeezed and by +38 meV when stretched, so its dE/d ln V is 1.94 eV and its dE/dP is −33.4 meV per GPa."]}, "run_times": {"this_property": ["r²SCAN relaxation in a fixed cell, 5 runs (7 atoms, 243 k-points): from 15 s (2 steps) to 24 s (4 steps) on 4 vCPUs (AMD EPYC), summing to 94 s.", "r²SCAN single point with band energies, 3 runs (7 atoms, 75 k-points, bands at 41 k-points): 11 to 12 s each on 4 vCPUs (AMD EPYC), summing to 34 s.", "Together these used 8.5 vCPU-minutes."]}}